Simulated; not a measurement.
{"formula": "CeRhIn5", "space_group": "P4/mmm", "property": "orbital make-up of the electronic states", "method": {"name": "r²SCAN, with Löwdin's projections of the states", "program": "our DFT code", "known_error": "In our tests on 61 crystals, our DFT code and VASP agreed within 0.05 eV on a centre and 1 point on a share nine times in ten, but another choice of orbitals often changes a share by 10 to 60% of itself, and typically moves a centre by 0.1 eV, or by 0.3 for an early metal's d and 0.7 for a metal's p."}, "notes": ["Our DFT code projects the states on free atoms' orbitals, made orthogonal by Löwdin's method, and our own script averages over energy, so counts and shares are approximate.", "The remaining notes are on the crystal's structure and ground state.", "r²SCAN leaves the 4f electron of trivalent Ce at the Fermi level, which can make an insulator a metal. A partly filled 4f shell has several states in r²SCAN, and a calculation can end in one that is up to 0.1 eV per atom above the lowest.", "r²SCAN can give a metal moments that are too large, or that the real one lacks, and can choose the wrong order."], "values": {"filled_shells": null, "shares_at_the_fermi_level_percent": null}, "structure": {"cell": {"a": 4.686, "c": 7.53}, "sites": [["Ce", "1a", 0, 0, 0], ["Rh", "1b", 0, 0, 0.5], ["In", "1c", 0.5, 0.5, 0], ["In", "4i", 0, 0.5, 0.3051]], "relaxed_in": "r²SCAN", "starting_structure": "a calculated one from the Materials Project"}, "ground_state": {"method": "r²SCAN", "program": "our DFT code", "energy_above_hull_meV_per_atom": 0, "magnetic_order": "antiferromagnetic"}, "notes_on_the_results": {"notes": ["A run for this analysis departs from the ground state's: a moment differs by 1.92 μB. So one of the two isn't converged, or they are in different states. For that reason its figures, which follow, don't count as the crystal's values. Filled states per atom, of the shells that this analysis covers, with their centre, and in brackets their mean energies around the 10% and the 90% mark: Ce 5d, 2.6 electrons at −2.41 eV (−6.06 to −0.57); Ce 4f, 1.1 electrons at −0.49 eV (−1.32 to −0.15); Rh 4d, 8.4 electrons at −2.44 eV (−4.01 to −1.24); In 5s, 1.1 electrons at −5.67 eV (−8.18 to −2.50); In 5p, 1.9 electrons at −3.04 eV (−7.01 to −0.74). Energies are from the Fermi level, and states are counted down to −12 eV, or −17 for Ce 5d, In 5s and In 5p. A shell may have gaps between its marks, and a little weight in a distant band can pull either one far out. The d shell of Ce is wide enough to take in part of its neighbours' states, so its count can be too high.", "A run for this analysis departs from the ground state's: a moment differs by 1.92 μB. So one of the two isn't converged, or they are in different states. For that reason its figures, which follow, don't count as the crystal's values. States at the Fermi level, per eV and per atom of each element: Ce 5d 0.427, Ce 4f 1.115, Rh 4d 0.366, In 5s 0.054 and In 5p 0.230. So the states there are 13% Ce 5d, 33% Ce 4f, 11% Rh 4d, 8% In 5s, 34% In 5p and 2% in other orbitals. The d shell of Ce is wide enough to take in part of its neighbours' states, so its share can be too high. All the states, of both spins, per eV and atom: 0.487 at the Fermi level. Below it they average 0.390 over 0.3 eV and 0.590 over 1.5 eV, and above it 0.676 and 1.269. Within 1.5 eV of the Fermi level, and averaged over about 0.1 eV, that density is highest (2.53) at +1.25 eV. It is lowest (0.37) at −0.15 eV."]}, "run_times": {"this_property": ["Our DFT code, r²SCAN single point with density of states, 2 runs (14 atoms, 11×11×11 k-mesh for the density of states, spin-polarised): 72 s (6×6×6 k-mesh) and 6.0 min (9×9×9 k-mesh) on 16 vCPUs (AMD EPYC)."]}}